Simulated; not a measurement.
{"formula": "K2(H6TeO6)(SeO4)", "space_group": "C2/c", "property": "spontaneous polarisation and its reversal", "method": {"name": "the symmetry of the structure as r²SCAN relaxed it, within 0.03 Å", "program": "dft", "known_error": "A shallow polar well can be lost in this method, as that of SbSI, a real ferroelectric, was in our tests."}, "notes": ["The values leave out spin–orbit coupling.", "The remaining notes are on the crystal's structure and ground state.", "The gap in r²SCAN is typically 20 to 30% too narrow, by our tests."], "values": {"spontaneous_polarisation_μC_per_cm2": 0}, "structure": {"cell": {"a": 11.575, "b": 6.424, "c": 13.753, "beta": 105.98}, "sites": [["K", "8f", 0.1513, 0.1958, 0.6394], ["H", "8f", 0.0951, 0.4824, 0.4326], ["H", "8f", 0.1059, 0.015, 0.8927], ["H", "8f", 0.1618, 0.3009, 0.14], ["Te", "4c", 0.25, 0.25, 0], ["Se", "4e", 0, 0.2878, 0.25], ["O", "8f", 0.0342, 0.4343, 0.1629], ["O", "8f", 0.0982, 0.1113, 0.9474], ["O", "8f", 0.1175, 0.1407, 0.3001], ["O", "8f", 0.1713, 0.4834, 0.4873], ["O", "8f", 0.2326, 0.2208, 0.1353]], "relaxed_in": "r²SCAN", "starting_structure": "a calculated one from the Materials Project"}, "ground_state": {"method": "r²SCAN", "program": "dft", "energy_above_hull_meV_per_atom": 0, "magnetic_order": "none"}, "notes_on_the_results": {"notes": ["The polar starting structure relaxes into one that isn't polar, and so has nothing to reverse.", "The remaining notes are on the crystal's structure and ground state.", "The crystal's relaxation began in space group Cc with 40 atoms in the primitive cell, and ended within 0.03 Å of the higher symmetry of space group C2/c."]}}